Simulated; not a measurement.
{"formula": "Cs2AgScF6", "space_group": "Fm-3m", "property": "orbital make-up of the electronic states", "method": {"name": "r²SCAN, with Löwdin's projections of the states", "program": "our DFT code", "known_error": "In our tests on 61 crystals, our DFT code and VASP agreed within 0.05 eV on a centre and 1 point on a share nine times in ten, but another choice of orbitals often changes a share by 10 to 60% of itself, and typically moves a centre by 0.1 eV, or by 0.3 for an early metal's d and 0.7 for a metal's p."}, "notes": ["Our DFT code projects the states on free atoms' orbitals, made orthogonal by Löwdin's method, and our own script averages over energy, so counts and shares are approximate.", "A shell's centre is the mean energy of the middle 80% of its filled states, over all its element's atoms, and its marks are the means around their 10% and 90% points. Its count includes its share of the bonds, so a formally empty shell has one too.", "What a shell has below the lowest energy that is counted, as in the 2s bands of N, O and F, is left out, so its count can be short.", "Energies are from the valence-band top, and states are counted down to −12 eV, or −17 for Cs 5p. A shell may have gaps between its marks, so its centre is a mean and needn't be a level. Weight in a distant band can pull a mark far out, and the centre too.", "The shares of the highest filled and the lowest empty state are means over any states that are degenerate with them. Those within 0.3 eV can differ, since a flatter band nearby can outweigh that state.", "The empty d shell of Cs isn't projected on, so the other atoms' shares take in part of that weight.", "The d shell of Sc is wide enough to take in part of the neighbours' states, so its weight in the filled states can be too high.", "These states are calculated without spin–orbit coupling, which would split Cs 5p.", "The remaining notes are on the crystal's structure and ground state.", "r²SCAN puts Cu's and Ag's filled d levels too high, so such a compound's gap is typically 1 to 2 eV too narrow, and can close."], "caution": "Some of these results are doubtful; see the notes after them.", "structure": {"cell": {"a": 8.973}, "sites": [["Cs", "8c", 0.25, 0.25, 0.25], ["Ag", "4a", 0, 0, 0], ["Sc", "4b", 0.5, 0.5, 0.5], ["F", "24e", 0.2745, 0, 0]], "relaxed_in": "r²SCAN", "starting_structure": "a calculated one from the Materials Project"}, "values": {"filled_shells": {"Cs 5p": {"electrons_per_atom": 5.9, "centre_eV": -6.47, "lower_mark_eV": -6.7, "upper_mark_eV": -5.0}, "Ag 4d": {"electrons_per_atom": 10.0, "centre_eV": -0.64, "lower_mark_eV": -2.3, "upper_mark_eV": -0.1}, "Sc 3d": {"electrons_per_atom": 1.1, "centre_eV": -3.95, "lower_mark_eV": -5.3, "upper_mark_eV": -2.8}, "F 2p": {"electrons_per_atom": 5.7, "centre_eV": -3.27, "lower_mark_eV": -4.4, "upper_mark_eV": -2.5}}, "shares_within_0.3_eV_of_the_valence_band_top_percent": {"Ag 4d": 83, "F 2p": 15, "Sc 3d": 1, "the rest": 1}, "shares_within_0.3_eV_of_the_conduction_band_bottom_percent": {"F 2p": 5, "the rest": 94}, "shares_of_the_highest_filled_state_percent": {"Ag 4d": 80, "F 2p": 19, "the rest": 1}, "shares_of_the_lowest_empty_state_percent": {"F 2p": 4, "the rest": 96}}, "ground_state": {"method": "r²SCAN", "program": "our DFT code", "energy_above_hull_meV_per_atom": 0, "magnetic_order": "none"}, "notes_on_the_results": {"notes": ["The highest energy at which Cs 5p holds most of the states is −6.10 eV, and the next band begins 1.35 eV above that.", "The rest of the states lies in shells that aren't named, such as most elements' outer s, or in no orbital, as between the atoms. At the conduction-band bottom it is so large that the named shells are a poor description. Most metals' empty p shells aren't projected on, so their neighbours' counts and shares take in part of that weight."]}, "run_times": {"this_property": ["Our DFT code, r²SCAN single point with density of states (10 atoms, 5×5×5 k-mesh, 11×11×11 k-mesh for the density of states): 9 s on 16 vCPUs (Intel Xeon)."]}}